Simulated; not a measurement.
{"formula": "Li2SrGeO4", "space_group": "P3_121", "property": "refractive index and optical absorption", "method": {"name": "r²SCAN by independent particles, moved to HSE06's gap, without excitons, local fields, phonons or spin–orbit coupling", "program": "dft", "known_error": "In our tests on 54 crystals with direct gaps over 1.2 eV, it missed the refractive index measured below the gap by 3% on average, while Abbe numbers were about a quarter too high, and absorption near the edge was often only half the measured."}, "notes": ["The remaining notes are on the crystal's structure and ground state.", "The gap in r²SCAN is typically 20 to 30% too narrow, by our tests."], "values": {"refractive_index_at_long_wavelengths": 1.71, "electronic_permittivity": 2.93, "refractive_index_at_589_nm": 1.73, "birefringence_at_long_wavelengths": 0.002, "birefringence_at_589_nm": 0.003, "abbe_number": 52, "onset_of_direct_absorption_at_1_per_μm_eV": 5.81, "onset_above_band_gap_eV": 0.03, "onset_of_direct_absorption_at_10_per_μm_eV": 6.37, "direct_absorption_at_589_nm_per_μm": 0, "efficiency_of_an_ideal_solar_cell_0.5_μm_thick_by_direct_absorption_percent": 0.0}, "structure": {"cell": {"a": 5.115, "c": 12.643}, "sites": [["Li", "6c", 0.0692, 0.4127, 0.4205], ["Sr", "3a", 0.415, 0, "1/3"], ["Ge", "3b", 0.2824, 0, "5/6"], ["O", "6c", 0.0453, 0.5069, 0.055], ["O", "6c", 0.0834, 0.7611, 0.4978]], "relaxed_in": "r²SCAN", "starting_structure": "a guess, made by putting other elements into another crystal's structure, and relaxing or resizing it with learned potentials"}, "ground_state": {"method": "r²SCAN", "program": "dft", "energy_above_hull_meV_per_atom": 0, "magnetic_order": "none"}, "notes_on_the_results": {"notes": ["Every transition is moved up by 1.07 eV, which makes the least direct gap 5.79 eV, as in HSE06. That is also its band gap.", "The transition across r²SCAN's least direct gap, at Γ, is allowed: its Kane energy 2|p|²/m is 3.08 eV, as a mean over polarisations (4.6 across c and 0.00 along c). That is summed over the 2 transitions within about 0.03 eV of the lowest. Another strong transition lies only 0.11 eV higher, and isn't counted.", "Some polarisation reaches 1 per μm at 5.80 eV, and at 5.90 eV all of them do, a spread of 0.10 eV. By axis, it is first reached at 5.80 eV across c and 5.90 eV along c.", "Up to 13 eV, the mean ε₂, smoothed by 0.1 eV, has peaks of 3.0 at 8.6 eV and 3.6 at 10.8 eV.", "The onsets share the error of HSE06's gap. In our tests on crystals other than halides to which it gave 4 to 6 eV, HSE06 missed 14 measured band gaps by 0.4 eV on average, nearly always too narrow, and 28 edges of absorption by as much, either way."]}, "run_times": {"this_property": ["HSE06 single point with band energies (24 atoms, 36 k-points, bands at 4 k-points): 47 s on 16 vCPUs (AMD EPYC).", "r²SCAN single point with independent-particle optics (24 atoms, 72 k-points, 162 bands, k·p interpolation between the k-points): 1.7 min on 4 vCPUs (Intel Xeon).", "r²SCAN single point with independent-particle optics (24 atoms, 72 k-points, 1 k-point for the optics, 58 empty bands): 29 s on 4 vCPUs (AMD EPYC).", "Together these used 21 vCPU-minutes."]}}